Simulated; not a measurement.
{"formula": "YOF", "space_group": "P4/nmm", "property": "lattice thermal conductivity", "of": {"temperature_K": 300}, "method": {"name": "harmonic phonons by finite displacements in r²SCAN", "program": "Our DFT code for the forces and phonopy 4.13 for the interpolation, with our own scripts for the force constants and sums", "known_error": "In our tests of r²SCAN, 11 of 136 crystals with a measured structure had an imaginary mode, and in 7 crystals whose lowest mode was at 20i to 73i cm⁻¹, VASP's lay within 9 cm⁻¹ of it."}, "notes": ["The remaining notes are on the crystal's structure and ground state.", "A crystal with this formula and space group has been made, but this one began from another, predicted structure, and needn't have the same arrangement of atoms.", "The gap in r²SCAN is typically 20 to 30% too narrow, by our tests."], "caution": "Some of these results are doubtful; see the notes after them.", "structure": {"origin_choice": 2, "cell": {"a": 3.866, "c": 5.495}, "sites": [["Y", "2c", 0.25, 0.25, 0.1971], ["O", "2a", 0.75, 0.25, 0], ["F", "2c", 0.25, 0.25, 0.5988]], "relaxed_in": "r²SCAN", "starting_structure": "a guess, made by putting other elements into a known structure and scaling its cell"}, "values": {"conductivity_W_per_m_K": null}, "ground_state": {"method": "r²SCAN", "program": "our DFT code", "energy_above_hull_meV_per_atom": 114, "magnetic_order": "none"}, "notes_on_the_results": {"notes": ["No conductivity was calculated, since the Boltzmann equation needs every phonon to be real.", "There are imaginary modes at 8 of the 10 wavevectors that were calculated. The lowest calculated mode is 158i cm⁻¹ at M. It has 81% of its kinetic energy on F and 12% on Y, and moves the atoms mostly perpendicular to c. F moves furthest. So the crystal would distort at 0 K, unless zero-point motion prevents it. Heat can make such a structure stable, which harmonic phonons can't show.", "The remaining notes are on the crystal's structure and ground state.", "The crystal lies 114 meV per atom above another structure of this formula, a measured one (COD 2106385) in space group R-3m."]}, "run_times": {"this_property": ["Our DFT code, r²SCAN single point, 20 runs: from 6 s (6 atoms, 256 k-points) to 18 s (12 atoms, 128 k-points) on 4 vCPUs (AMD EPYC), summing to 4.7 min.", "Our DFT code, r²SCAN single point, 17 runs (24 atoms, 64 k-points): 13 to 28 s each on 16 vCPUs, summing to 4.6 min.", "Our DFT code, r²SCAN DFPT permittivity and Born charges with their ground state (6 atoms, 108 k-points, further k-points of its own for the field's response): 6 s on 4 vCPUs (AMD EPYC).", "phonopy, phonon spectrum and thermal properties from given force constants (6 atoms): 2 s on 4 vCPUs (Intel Xeon).", "phonopy, phonon density of states from given force constants (6 atoms): 1 s on 4 vCPUs (Intel Xeon).", "Together these used 93 vCPU-minutes."]}}